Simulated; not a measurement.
{"formula": "K4VP2S9", "space_group": "Pna2_1", "property": "relaxed structure and formation energy", "method": {"name": "r²SCAN+rVV10", "program": "dft"}, "notes": ["A learned potential took the relaxation's first steps, and DFT finished it. No distortion of lower symmetry was looked for, except any that an order of spins or orbitals brings, so the crystal may be unstable against one.", "The hull is built from a list of measured and predicted phases of these elements, in the same method. Most of those were relaxed by a learned potential and then loosely by DFT, which in a few left the potential's cell as it was.", "In our tests the cohesive energies of 22 transition metals missed by 0.4 eV per atom on average, and a compound carries its elements' errors in proportion.", "A label such as K1 counts that element's sites, in the structure's order.", "The formation energy is relative to bcc K, bcc V, black P (measured enthalpies usually start from red P or else from white P, which lies higher) and orthorhombic S₈.", "Our list of phases has no other structure of this formula, so none was compared.", "Without a U, the gap in r²SCAN+rVV10 of a compound with moments on an open d shell can be several times too narrow.", "r²SCAN+rVV10 can choose the wrong magnetic order, or give one to a crystal that really has none."], "caution": "Some of these results are doubtful; see the notes after them.", "structure": {"cell": {"a": 19.195, "b": 6.734, "c": 12.745}, "sites": [["K", "4a", 0.0345, 0.2437, 0], ["K", "4a", 0.0678, 0.7502, 0.2003], ["K", "4a", 0.182, 0.7448, 0.6495], ["K", "4a", 0.2158, 0.2502, 0.8503], ["V", "4a", 0.125, 0.141, 0.425], ["P", "4a", 0.019, 0.7489, 0.825], ["P", "4a", 0.2308, 0.7481, 0.0252], ["S", "4a", 0.014, 0.2481, 0.4824], ["S", "4a", 0.0669, 0.4966, 0.7852], ["S", "4a", 0.0696, 0.996, 0.7827], ["S", "4a", 0.0814, 0.2484, 0.2614], ["S", "4a", 0.1248, 0.8272, 0.425], ["S", "4a", 0.1687, 0.2467, 0.5889], ["S", "4a", 0.1808, 0.4998, 0.0671], ["S", "4a", 0.1825, 0.9994, 0.0656], ["S", "4a", 0.2362, 0.2464, 0.3678]], "relaxed_in": "r²SCAN+rVV10", "before_relaxation": {"source": "a measured one from the Crystallography Open Database", "space_group": "Pna2_1", "cell": {"a": 19.359, "b": 6.766, "c": 12.787}, "sites": [["K", "4a", 0.0361, 0.2444, 0], ["K", "4a", 0.0681, 0.7503, 0.1979], ["K", "4a", 0.1813, 0.7449, 0.6506], ["K", "4a", 0.2154, 0.2488, 0.8494], ["V", "4a", 0.125, 0.1431, 0.4247], ["P", "4a", 0.0174, 0.7483, 0.8242], ["P", "4a", 0.2321, 0.7484, 0.0263], ["S", "4a", 0.0138, 0.2487, 0.4815], ["S", "4a", 0.0653, 0.4975, 0.7831], ["S", "4a", 0.0676, 0.9943, 0.7804], ["S", "4a", 0.0816, 0.2497, 0.2602], ["S", "4a", 0.1247, 0.8308, 0.4247], ["S", "4a", 0.1679, 0.2477, 0.5893], ["S", "4a", 0.1827, 0.5016, 0.0676], ["S", "4a", 0.1842, 0.9981, 0.0656], ["S", "4a", 0.2366, 0.2462, 0.3696]]}}, "values": {"formation_energy_eV_per_atom": -1.076, "energy_above_hull_meV_per_atom": 0, "cohesive_energy_eV_per_atom": 3.79, "band_gap_eV": 1.46, "density_g_per_cm3": 2.25, "volume_Å3_per_atom": 25.74, "magnetic_order": "ferromagnetic", "kind_of_order_is_decided_in_this_method": false, "net_moment_μB_per_formula_unit": 1.0, "dimensions_of_bonding": 3, "is_polar": true, "nearest_neighbours_Å": {"P–S": 2.0, "V–S": 2.11, "K–S": 3.11}, "neighbours": {"K1 and K4": "8 S at 3.24 to 3.55 Å", "K2 and K3": "8 S at 3.11 to 3.48 Å [distorted KS₈ hexagonal bipyramid]", "V": "5 S (1 at 2.11, 2 at 2.36 and 2 at 2.37 Å) [VS₅ square pyramid]", "P1 and P2": "4 S at 2.00 to 2.10 Å", "S1, S4, S6 and S9": "1 P at 2.09 to 2.10 Å, 1 V at 2.36 to 2.37 Å (P–S–V 89°) and 3 K at 3.19 to 3.55 Å", "S2, S3, S7 and S8": "1 P at 2.00 Å and 4 K at 3.22 to 3.41 Å", "S5": "1 V at 2.11 Å and 4 K (2 at 3.11 and 2 at 3.24 Å)"}, "shortest_distances_of_other_pairs_Å": {"K–P": 3.84, "K–K": 3.97}, "lowest_mixture_of_other_formulas": [{"formula": "K3PS4", "space_group": "Pnma", "share_of_atoms": 0.5, "formation_energy_eV_per_atom": -1.195, "structure_is_from": "the Materials Project"}, {"formula": "KVPS5", "space_group": "C2/m", "share_of_atoms": 0.5, "formation_energy_eV_per_atom": -0.908, "structure_is_by_analogy": true}], "energy_above_that_mixture_meV_per_atom": -24}, "measured": ["Measured at 180 K: a = 19.359 Å, b = 6.766 Å and c = 12.787 Å (Gutzmann et al., Acta Crystallographica C, 2004; COD 2013735). The relaxed volume is 1.6% smaller. In the measured cell, the relaxed fractional coordinates put every atom within 0.05 Å of its measured place.", "Measured: volume 26.17 Å³/atom (180 K, diffraction)."], "notes_on_the_results": {"notes": ["The lowest orders that were compared lie within 1 meV per magnetic atom of each other, so in this method the crystal would order only below about 10 K, if at all, unless other pairs of spins couple more strongly.", "Through its 5 S, V shares edges with 2 P. Through its 4 S, each P shares an edge with 1 V. That count leaves out K.", "The relaxed crystal is itself among the listed phases, one from the Materials Project, and the Materials Project or the COD lists a sample in its space group.", "The magnetic order is undecided, since the lowest states are too close to rank with confidence.", "Whether the band gap is direct is left open, since the calculated cell is nearly 2 copies of a smaller one, whose bands it folds together."], "on_the_method": {"known_error": "On compounds with a large volume per atom in our tests, it missed measured formation enthalpies by 0.06 eV per atom and volumes by 1.7% on average. Its competing phases and elements may have used any of our builds. Put on one zero, their energies agreed within 0.13 meV per atom in nine of ten, but about one magnetic run in fifty ended in another state."}}, "run_times": {"relaxation_and_ground_state": ["The learned potential PET-OMat, first guess at the structure, which DFT may not use (64 atoms): 10 s on 4 vCPUs (Intel Xeon).", "r²SCAN+rVV10 single point, 14 runs: from 16 s (64 atoms, 6 k-points, light settings) to 2.2 min (64 atoms, 30 k-points, spin-polarised) on 16 vCPUs (AMD EPYC), summing to 11 min.", "r²SCAN+rVV10 relaxation (64 atoms, 6 k-points, spin-polarised, 7 steps): 44 s on 16 vCPUs (AMD EPYC).", "r²SCAN+rVV10 single point with band energies, 2 runs (64 atoms, 30 k-points, spin-polarised): 2.4 min (bands at 22 k-points) and 3.4 min (bands at 28 k-points) on 16 vCPUs (AMD EPYC).", "Together these used 4.6 vCPU-hours."]}}